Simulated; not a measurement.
{"material": "amorphous SiO₂/largely crystalline HfO₂ with an oxide layer of 75% Sm and 25% Ta", "family": "dipole layers between amorphous silica and largely crystalline hafnia", "design": {"dopant": "Sm", "codopant": "Ta", "share": 25}, "added_cations_1e14_per_cm2": {"Sm": 5.44, "Ta": 1.81}, "method": "Learned potentials made this structure. NEP89 quenched the two films, and PET-MAD relaxed them, and then, with every mass set to 25 u, melted the middle of the stack at 5000 K, held it at 3200 K for 4.5 ps, cooled it to 1400 K in 9 ps and then to 100 K, and relaxed it. r²SCAN in our DFT code at 500 eV (PAW, Γ point, dipole correction) then relaxed it for up to 12 steps, towards 0.12 eV/Å. Atoms tagged 0 stayed where the potentials put them, and those tagged 2 moved as one body. The undoped stacks' and crystalline oxides' values were calculated beforehand in our DFT code, with the same PAW files. A threshold shift is the vacuum step of a blank, which is the same stack with a layer of HfO₂, less this stack's. The learned potential is poor for open 4f shells, so it melted Y in place of Sm, and only the DFT relaxation tells the two apart. There Sm is trivalent, with its 4f electrons held in the core, so their levels are left out of the gap.", "check_against_measurements": "This method missed its check: for six elements, differences between mean shifts were 0.32 V off, where 0.25 was allowed and predicting no change gives 0.44. That supports a large change's direction, and not its size. The other quantities are unchecked. No measured shift was compared for Sm.", "limits": "There is no silicon channel, gate metal or fixed charge, and the layer was put at the interface by hand. The potentials have no explicit long-range electrostatics. PET-MAD's energies favour large dipoles more than r²SCAN's do, so it probably exaggerates differences between layers. The slab's free faces can set its gap. The melt's height is fixed by an assumed volume for each oxide, which the added thickness mostly repeats.", "note": "This is one small glass. Its step scatters from glass to glass by 0.6 to 1.2 V, depending on the layer, so only the mean of many is a prediction. A state's shares are as our DFT code divides it among the atoms, and another division would give other shares.", "caution": "Some of these results are doubtful; see the notes after them.", "zero_of_the_shifts": "The blank only adds HfO₂ to HfO₂, which should shift nothing, yet its vacuum step lies 0.26 ± 0.05 V from that of the stack with no layer, for an unknown cause. So the zero of these shifts is unsure by about that much, and those from the blank were mostly more negative than the measured ones.", "threshold_shift_of_all_cells_V": {"mean": -0.351, "standard_error": 0.07, "cells": 128, "mean_from_the_stack_with_no_layer": -0.087}, "r2SCAN": {"vacuum_step_hafnia_less_silica_eV": -1.22, "slab_gap_eV": 3.966, "highest_filled_state_shares": {"Si": 0.0, "O": 0.94, "Hf": 0.03, "Sm": 0.03, "Ta": 0.0}, "lowest_empty_state_shares": {"Si": 0.02, "O": 0.35, "Hf": 0.05, "Sm": 0.02, "Ta": 0.55}, "threshold_shift_V": -0.396, "largest_force_left_eV_per_angstrom": 1.576, "dopants": {"Sm": {"effective_coordination_number": 5.41, "oxygen_bond_angstrom": 2.353, "share_of_its_oxygens_on_Si": 0.13, "share_of_its_oxygens_on_Hf": 0.77}, "Ta": {"effective_coordination_number": 4.48, "oxygen_bond_angstrom": 1.913, "share_of_its_oxygens_on_Si": 0.3, "share_of_its_oxygens_on_Hf": 0.4}}, "Si_O_Si_bridges": 45, "oxygens_on_one_Si": 6, "O_O_bonds": 0}, "structure_from_the_learned_potentials": {"cell_angstrom": [10.5, 10.5, 29.0], "elements": "Si O Si O O O O O O Si O O O O Si Si O Si O Si O O O O Si O Si Si O O Si O O Si Si Si O O O Si O Si O O O Si Si Si Si O O O O O O O O O O O Si Si O O Si O O Si O O O O Hf O O O O O O O O O O O Hf Hf Hf O Hf O O O O O Hf Hf O O Hf O Hf O O O Hf O O O O Hf Hf O O Hf O O O O Hf Hf O O Hf Hf O O Hf O O Hf O O O Hf Hf O O O Hf O Hf O Hf O Sm Ta Sm O O O O O O Sm O O Sm Sm Sm O Ta O O O O O", "tags": "1110101011001010111000011000011000001001101011011110011011100010000111001111212221121112122211122121222212112221222121112112111221111221122122221111111111111111111111", "positions_angstrom": [[5.158, 9.058, 13.137], [10.328, 1.023, 10.055], [2.679, 8.646, 11.402], [9.895, 1.526, 5.944], [3.339, 1.736, 12.178], [2.95, 8.216, 5.222], [5.856, 8.203, 14.274], [3.954, 6.67, 8.647], [8.817, 2.443, 11.813], [9.865, 1.195, 11.632], [7.539, 0.433, 5.175], [5.524, 9.154, 5.147], [1.625, 7.41, 11.435], [8.316, 4.594, 7.587], [6.906, 8.841, 10.639], [4.426, 3.384, 8.47], [2.784, 4.305, 11.97], [7.227, 4.47, 8.752], [1.902, 2.524, 10.13], [0.412, 2.685, 6.487], [1.203, 8.597, 7.133], [1.874, 0.763, 8.111], [1.94, 2.366, 6.07], [7.451, 5.864, 9.545], [8.25, 6.128, 10.925], [10.326, 4.081, 5.922], [7.068, 9.426, 5.617], [8.041, 10.284, 8.217], [0.317, 2.795, 8.116], [5.724, 8.287, 9.691], [2.011, 0.82, 12.829], [9.375, 7.399, 7.167], [2.1, 6.208, 6.716], [9.219, 7.242, 5.55], [4.06, 9.236, 5.876], [2.875, 1.327, 6.921], [0.705, 1.682, 12.447], [3.12, 4.274, 8.141], [8.546, 5.795, 5.225], [7.545, 3.354, 11.496], [6.305, 9.518, 12.003], [1.636, 7.568, 5.943], [7.838, 7.658, 11.253], [5.764, 4.244, 8.116], [7.384, 3.312, 9.884], [3.083, 3.031, 11.073], [8.265, 1.59, 6.052], [4.322, 8.221, 8.889], [0.625, 6.843, 10.287], [4.391, 3.097, 10.086], [7.661, 9.983, 9.757], [0.289, 7.352, 5.017], [3.415, 0.221, 5.878], [9.874, 6.024, 10.91], [3.212, 8.877, 9.885], [9.588, 9.929, 7.881], [7.781, 4.926, 11.95], [4.838, 0.076, 13.668], [9.196, 10.388, 12.241], [7.849, 1.303, 7.631], [10.303, 8.498, 7.931], [2.657, 5.803, 8.191], [1.457, 5.919, 9.267], [7.112, 9.356, 7.249], [8.732, 4.411, 6.044], [4.313, 8.902, 7.428], [8.168, 8.371, 5.016], [0.963, 1.71, 9.121], [3.921, 8.318, 12.403], [0.005, 8.098, 9.474], [4.19, 2.051, 7.567], [7.878, 3.098, 5.551], [2.711, 1.687, 19.734], [3.914, 3.162, 14.394], [3.439, 8.74, 16.694], [2.936, 0.531, 18.051], [0.807, 4.267, 23.983], [4.333, 5.997, 20.346], [4.309, 4.268, 23.984], [0.808, 9.516, 23.984], [9.56, 1.858, 21.974], [4.349, 3.019, 19.974], [5.435, 4.253, 16.594], [7.808, 9.515, 23.983], [5.987, 1.811, 19.884], [2.047, 7.122, 16.353], [4.585, 9.796, 18.0], [4.31, 9.516, 23.984], [2.61, 7.386, 19.94], [6.059, 9.833, 22.164], [6.057, 1.86, 21.974], [9.56, 9.833, 22.163], [7.718, 0.882, 20.299], [0.522, 5.679, 16.982], [8.365, 8.564, 17.084], [2.558, 8.366, 23.554], [4.305, 7.076, 23.921], [0.964, 5.936, 20.334], [9.56, 3.116, 23.556], [9.636, 3.844, 18.951], [4.309, 5.701, 22.454], [7.811, 4.266, 23.984], [7.811, 7.074, 23.924], [4.31, 1.826, 23.931], [9.592, 8.111, 19.954], [2.558, 4.585, 22.165], [5.646, 1.14, 17.874], [7.591, 5.728, 20.351], [9.56, 4.58, 22.161], [6.059, 3.116, 23.557], [9.56, 8.365, 23.555], [0.218, 3.921, 14.932], [0.809, 7.074, 23.928], [4.31, 0.454, 22.458], [2.553, 7.112, 21.97], [0.916, 0.949, 20.239], [0.81, 1.825, 23.93], [8.344, 1.785, 17.206], [9.798, 5.706, 15.464], [6.539, 2.625, 16.781], [2.561, 1.863, 21.976], [6.322, 8.728, 17.334], [8.0, 5.053, 18.562], [2.559, 3.118, 23.558], [6.185, 6.163, 18.197], [9.357, 9.608, 18.555], [0.854, 4.806, 18.748], [6.06, 4.583, 22.166], [6.06, 7.109, 21.972], [6.11, 7.3, 19.912], [9.15, 6.856, 18.456], [2.223, 3.431, 18.703], [6.752, 3.415, 18.788], [7.81, 0.451, 22.456], [0.808, 5.703, 22.454], [1.071, 8.554, 19.863], [8.473, 4.173, 16.355], [7.809, 1.824, 23.926], [0.81, 0.453, 22.457], [4.37, 8.43, 19.453], [7.811, 5.7, 22.454], [9.562, 7.108, 21.972], [6.059, 8.366, 23.554], [2.56, 9.837, 22.167], [7.858, 10.496, 13.893], [5.018, 2.008, 13.581], [4.371, 4.622, 18.568], [8.638, 9.609, 15.551], [6.364, 1.793, 14.904], [2.633, 6.264, 18.212], [8.122, 6.825, 15.898], [4.406, 0.487, 20.24], [2.158, 0.589, 14.383], [2.325, 4.767, 14.028], [6.223, 2.765, 12.3], [0.668, 8.51, 16.468], [1.624, 10.402, 16.367], [9.521, 1.296, 19.164], [5.676, 6.767, 15.966], [3.548, 6.156, 15.325], [9.669, 2.549, 15.945], [0.421, 1.641, 17.004], [0.929, 6.469, 14.588], [7.616, 8.478, 20.168], [9.141, 1.631, 14.508], [1.972, 9.986, 11.916]]}, "structure_after_r2SCAN": {"cell_angstrom": [10.5, 10.5, 29.0], "elements": "Si O Si O O O O O O Si O O O O Si Si O Si O Si O O O O Si O Si Si O O Si O O Si Si Si O O O Si O Si O O O Si Si Si Si O O O O O O O O O O O Si Si O O Si O O Si O O O O Hf O O O O O O O O O O O Hf Hf Hf O Hf O O O O O Hf Hf O O Hf O Hf O O O Hf O O O O Hf Hf O O Hf O O O O Hf Hf O O Hf Hf O O Hf O O Hf O O O Hf Hf O O O Hf O Hf O Hf O Sm Ta Sm O O O O O O Sm O O Sm Sm Sm O Ta O O O O O", "tags": "1110101011001010111000011000011000001001101011011110011011100010000111001111212221121112122211122121222212112221222121112112111221111221122122221111111111111111111111", "positions_angstrom": [[5.318, 9.19, 13.024], [10.415, 1.05, 10.114], [2.814, 8.646, 11.473], [9.895, 1.526, 5.944], [3.434, 1.814, 12.226], [2.95, 8.216, 5.222], [6.403, 8.565, 14.035], [3.954, 6.67, 8.647], [9.07, 2.698, 11.76], [9.98, 1.34, 11.678], [7.539, 0.433, 5.175], [5.524, 9.154, 5.147], [1.701, 7.456, 11.429], [8.316, 4.594, 7.587], [6.9, 8.885, 10.556], [4.426, 3.384, 8.47], [3.02, 4.386, 11.804], [7.231, 4.496, 8.76], [1.984, 2.538, 10.122], [0.412, 2.685, 6.487], [1.203, 8.597, 7.133], [1.874, 0.763, 8.111], [1.94, 2.366, 6.07], [7.486, 5.914, 9.512], [8.254, 6.209, 10.903], [10.326, 4.081, 5.922], [7.068, 9.426, 5.617], [8.041, 10.284, 8.217], [0.317, 2.795, 8.116], [5.838, 8.248, 9.529], [2.148, 0.853, 12.879], [9.375, 7.399, 7.167], [2.1, 6.208, 6.716], [9.219, 7.242, 5.55], [4.06, 9.236, 5.876], [2.875, 1.327, 6.921], [0.836, 1.725, 12.514], [3.12, 4.274, 8.141], [8.546, 5.795, 5.225], [7.672, 3.433, 11.508], [6.152, 9.7, 11.717], [1.636, 7.568, 5.943], [7.788, 7.718, 11.276], [5.764, 4.244, 8.116], [7.41, 3.367, 9.909], [3.198, 3.018, 11.045], [8.265, 1.59, 6.052], [4.368, 8.207, 8.878], [0.672, 6.9, 10.297], [4.489, 2.996, 10.047], [7.736, 10.01, 9.755], [0.289, 7.352, 5.017], [3.415, 0.221, 5.878], [9.886, 6.138, 10.934], [3.36, 8.884, 9.96], [9.588, 9.929, 7.881], [7.766, 5.03, 11.937], [4.794, 0.097, 13.62], [9.25, 10.621, 12.368], [7.849, 1.303, 7.631], [10.303, 8.498, 7.931], [2.657, 5.803, 8.191], [1.463, 5.941, 9.275], [7.112, 9.356, 7.249], [8.732, 4.411, 6.044], [4.313, 8.902, 7.428], [8.168, 8.371, 5.016], [1.004, 1.736, 9.132], [4.063, 8.274, 12.486], [0.045, 8.142, 9.475], [4.19, 2.051, 7.567], [7.878, 3.098, 5.551], [3.623, 2.084, 19.558], [4.24, 3.123, 14.53], [4.055, 9.112, 16.527], [3.733, 0.906, 17.885], [1.775, 4.724, 23.77], [5.329, 6.426, 20.111], [5.277, 4.725, 23.77], [1.776, 9.974, 23.77], [10.528, 2.315, 21.76], [5.215, 3.433, 19.849], [6.517, 4.57, 16.212], [8.776, 9.973, 23.769], [6.872, 2.216, 19.676], [3.045, 7.396, 16.103], [5.376, 10.202, 17.663], [5.278, 9.973, 23.77], [3.645, 7.805, 19.726], [7.027, 10.291, 21.95], [7.025, 2.318, 21.761], [10.528, 10.29, 21.949], [8.575, 1.231, 20.112], [1.785, 5.673, 16.603], [9.222, 8.942, 17.104], [3.526, 8.823, 23.341], [5.273, 7.533, 23.708], [1.828, 6.47, 20.112], [10.528, 3.574, 23.343], [10.55, 4.257, 18.94], [5.277, 6.158, 22.24], [8.779, 4.724, 23.771], [8.779, 7.532, 23.71], [5.278, 2.284, 23.717], [10.754, 8.309, 19.652], [3.526, 5.042, 21.952], [6.459, 1.513, 17.713], [8.568, 6.238, 20.15], [10.528, 5.038, 21.948], [7.027, 3.573, 23.344], [10.528, 8.822, 23.341], [0.691, 4.436, 14.529], [1.777, 7.532, 23.714], [5.278, 0.911, 22.244], [3.521, 7.569, 21.756], [1.891, 1.275, 20.122], [1.778, 2.283, 23.716], [9.114, 2.516, 17.266], [10.756, 6.44, 15.488], [7.35, 2.812, 16.456], [3.529, 2.321, 21.762], [7.162, 9.303, 16.87], [8.902, 5.302, 18.405], [3.527, 3.575, 23.345], [7.175, 6.624, 17.951], [10.584, 9.991, 18.32], [1.722, 5.249, 18.525], [7.028, 5.041, 21.952], [7.028, 7.566, 21.758], [7.086, 7.688, 19.672], [10.277, 7.009, 18.132], [3.038, 3.839, 18.642], [7.437, 3.883, 18.588], [8.778, 0.908, 22.243], [1.776, 6.16, 22.24], [2.115, 8.963, 19.507], [9.452, 4.9, 16.364], [8.777, 2.282, 23.712], [1.778, 0.91, 22.244], [5.359, 8.852, 19.155], [8.779, 6.157, 22.241], [10.53, 7.566, 21.758], [7.027, 8.823, 23.34], [3.528, 10.294, 21.953], [8.253, 10.497, 14.246], [5.212, 1.968, 13.594], [5.277, 4.956, 18.261], [9.777, 10.283, 15.815], [6.49, 1.583, 14.955], [3.536, 6.679, 18.056], [8.98, 7.512, 15.555], [5.319, 0.906, 20.074], [2.243, 0.63, 14.433], [2.885, 4.932, 13.946], [6.434, 2.764, 12.356], [1.166, 8.309, 16.282], [1.859, 10.575, 16.556], [10.451, 1.816, 19.115], [6.679, 6.954, 15.64], [4.455, 6.335, 15.226], [10.313, 3.171, 15.74], [1.098, 2.251, 16.722], [1.878, 6.921, 14.372], [8.68, 8.808, 19.354], [8.975, 2.324, 14.674], [2.144, 10.013, 11.974]]}, "notes_on_the_results": {"known_limit": "Where our DFT code holds a lanthanide's 4f shell in the core, it uses pslibrary's PAW files with an added f projector. That projector was set by agreement with VASP, so a repeat in VASP isn't wholly independent. "}, "run_times": ["melt and quench of 2 cells with the learned potential PET-MAD, 64 runs (166 atoms): 3,091 to 5,809 s each on 4 vCPUs (AMD EPYC, Intel Xeon).", "r²SCAN relaxation in our DFT code, 128 runs (166 atoms): 147 to 1,119 s each on 16 vCPUs (AMD EPYC, Intel Xeon).", "HSE06 single point in our DFT code, 4 runs (166 atoms): 480 to 665 s each on 16 vCPUs (AMD EPYC)."]}